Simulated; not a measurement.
{"formula": "Cs2IrF6", "space_group": "P-3m1", "property": "relaxed structure and formation energy", "method": {"name": "r²SCAN", "program": "Our DFT code, and our DFT code for spin–orbit coupling, in r²SCAN's locally collinear form", "known_error": "On oxides and halides in our tests, it missed measured formation enthalpies by 0.07 eV per atom and volumes by 1% on average. Its competing phases and elements may have used one too. Put on one zero, their energies agreed within 0.13 meV per atom in nine of ten, but about one magnetic run in fifty ended in another state."}, "notes": ["A learned potential took the relaxation's first steps, and DFT finished it. No distortion of lower symmetry was looked for, except any that an order of spins or orbitals brings, so the crystal may be unstable against one.", "The values with spin–orbit coupling rest on a further run, with no atom moved and the spins started along c. All the others leave it out. In our tests on six compounds, our DFT code and VASP differed by 0.01 eV per atom on average in the coupling's effect on the formation energy.", "The hull is built from a list of measured and predicted phases of these elements, in the same method. Most of those were relaxed by a learned potential and then loosely by DFT, which in a few left the potential's cell as it was.", "In our tests the cohesive energies of 22 transition metals missed by 0.4 eV per atom on average, and a compound carries its elements' errors in proportion.", "The formation energy is relative to bcc Cs, fcc Ir and F₂ molecules.", "Its gap is called direct or indirect in the zone of the magnetic cell, which is twice as large as the crystal's primitive cell and folds its bands.", "The magnetic orders were compared without spin–orbit coupling, which is strong on Ir, and can change which is lowest.", "r²SCAN can choose the wrong magnetic order, or give one to a crystal that really has none."], "caution": "Some of these results are doubtful; see the notes after them.", "structure": {"cell": {"a": 6.237, "c": 4.991}, "sites": [["Cs", "2d", "1/3", "2/3", 0.2925], ["Ir", "1a", 0, 0, 0], ["F", "6i", 0.1504, 0.8496, 0.7835]], "relaxed_in": "r²SCAN", "before_relaxation": {"source": "a measured one from the Crystallography Open Database", "space_group": "P-3m1", "cell": {"a": 6.242, "c": 5.008}, "sites": [["Cs", "2d", "1/3", "2/3", 0.3004], ["Ir", "1a", 0, 0, 0], ["F", "6i", 0.1498, 0.8502, 0.7862]]}}, "values": {"formation_energy_eV_per_atom": -2.447, "energy_above_hull_meV_per_atom": 0, "cohesive_energy_eV_per_atom": 3.98, "band_gap_eV": 0.6, "gap_is_direct": false, "least_direct_gap_eV": 0.64, "density_g_per_cm3": 5.65, "volume_Å3_per_atom": 18.68, "magnetic_order": "antiferromagnetic", "kind_of_order_is_decided_in_this_method": false, "net_moment_μB_per_formula_unit": 0.0, "formation_energy_with_spin_orbit_eV_per_atom": -2.485, "band_gap_with_spin_orbit_eV": 0.83, "dimensions_of_bonding": 3, "is_polar": false, "nearest_neighbours_Å": {"Ir–F": 1.95, "Cs–F": 3.15}, "neighbours": {"Cs": "12 F (9 at 3.15 and 3 at 3.22 Å) [CsF₁₂ anticuboctahedron]", "Ir": "6 F at 1.95 Å [IrF₆ octahedron]", "F": "1 Ir at 1.95 Å and 4 Cs (3 at 3.15 and 1 at 3.22 Å)"}, "shortest_distances_of_other_pairs_Å": {"Cs–Ir": 3.89}, "lowest_mixture_of_other_formulas": [{"formula": "Cs3IrF7", "space_group": "P4/mbm", "share_of_atoms": 0.611, "formation_energy_eV_per_atom": -2.521, "structure_is_from": "Alexandria"}, {"formula": "CsIrF5", "space_group": "P2_12_12_1", "share_of_atoms": 0.389, "formation_energy_eV_per_atom": -2.174, "structure_is_by_analogy": true}], "energy_above_that_mixture_meV_per_atom": -61}, "measured": ["Measured at an unlisted temperature: a = 6.242 Å and c = 5.008 Å (Smolentsev et al., Acta Crystallographica E, 2007; COD 2216660). The relaxed volume is 0.5% smaller. In the measured cell, the relaxed fractional coordinates put every atom within 0.04 Å of its measured place.", "Measured: volume 18.78 Å³/atom (296 K, diffraction)."], "notes_on_the_results": {"notes": ["The lowest orders that were compared lie within 1 meV per magnetic atom of each other, so in this method the crystal would order only below about 10 K, if at all, unless other pairs of spins couple more strongly.", "Another structure of this formula, one built by analogy with a form of Cs₂CoF₆, in space group I4/mmm, lies 4 meV per atom above the crystal, which counts as a tie, and its volume is about 10% larger.", "The relaxed crystal is itself among the listed phases, one from the Materials Project, and the Materials Project or the COD lists a sample in its space group.", "The magnetic order is undecided, since the lowest states are too close to rank with confidence.", "The gap depends on the order: in r²SCAN and on the same k-points, another state, with a net moment of 1.0 μB per formula unit, has a gap that is 0.06 eV narrower.", "Without a U, the gap in r²SCAN of a compound with moments on an open d shell can be several times too narrow.", "Spin–orbit coupling takes its largest spin moment from 0.53 to 0.05 μB.", "The two runs' gaps are 0.86 eV with the coupling and 0.63 eV without it, and the gap that is given adds that change to the ground state's own.", "With spin–orbit coupling, Ir's spin density can point many ways within each atom, and r²SCAN has no unique form for that. The run with it takes the locally collinear form, which follows the spin's direction at each point. The gap and Ir's spin can depend strongly on that choice, and on the code. The projected form, which is our DFT code's default and takes only the spin along one axis, tends to give narrower gaps, and the multicollinear form wider ones. None is known to be the most accurate. We haven't tested this form's energies or densities of states against another code."]}, "run_times": {"relaxation_and_ground_state": ["Our DFT code, r²SCAN single point, 7 runs: from 7 s (9 atoms, 150 k-points, light settings) to 12 s (9 atoms, 252 k-points, spin-polarised) on 4 vCPUs (AMD EPYC), summing to 66 s.", "Our DFT code, r²SCAN single point, 3 runs (18 atoms, spin-polarised): from 6 s (144 k-points) to 10 s (72 k-points, light settings) on 16 vCPUs (AMD EPYC), summing to 24 s.", "Our DFT code, r²SCAN relaxation (9 atoms, 150 k-points, spin-polarised, 5 steps): 8 s on 16 vCPUs (AMD EPYC).", "Our DFT code, r²SCAN single point with band energies, 2 runs (18 atoms, 144 k-points, spin-polarised): 17 s (bands at 45 k-points) and 20 s (bands at 68 k-points) on 16 vCPUs (AMD EPYC).", "Our DFT code, r²SCAN single point with band energies (18 atoms, 48 k-points, bands at 9 k-points, spin-polarised): 22 s on 16 vCPUs (Intel Xeon).", "Our DFT code, r²SCAN+SOC single point with band energies (18 atoms, 48 k-points, bands at 9 k-points, with a search for the band edges over many further k-points): 48 s on 16 vCPUs (Intel Xeon).", "Together these used 41 vCPU-minutes."]}}